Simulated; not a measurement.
{"formula": "V4O3F9", "space_group": "P1", "property": "relaxed structure and formation energy", "method": {"name": "r²SCAN+U (U = 1 eV on V)", "program": "dft", "known_error": "On oxides and halides with a U in our tests, it missed measured formation enthalpies by 0.03 eV per atom and volumes by 1% on average. Its competing phases and elements may have used any of our builds. Put on one zero, their energies agreed within 0.13 meV per atom in nine of ten, but about one magnetic run in fifty ended in another state."}, "notes": ["The hull is built from a list of measured and predicted phases of these elements, in the same method. Most of those were relaxed by a learned potential and then loosely by DFT, which in a few left the potential's cell as it was.", "The energies of the metals with a U, and of O₂, F₂ and Cl₂, each have a shift that is fitted to measured formation enthalpies.", "In our tests on fluorides of Cr and Co, the method favoured the metal's higher valence by about 0.2 eV per metal atom, which bears on the energy above the hull.", "A label such as V1 counts that element's sites, in the structure's order.", "The formation energy is relative to V's fitted energy, O₂'s fitted energy and F₂'s fitted energy.", "Its gap is called direct or indirect in the zone of the magnetic cell, which is twice as large as the crystal's primitive cell and folds its bands.", "In our tests on five chlorides and bromides, the gap in r²SCAN with a U was up to 1.5 eV too narrow. We have tested no fluoride, whose gap may be several eV too narrow.", "r²SCAN+U can choose the wrong magnetic order, or give one to a crystal that really has none."], "caution": "Some of these results are doubtful; see the notes after them.", "structure": {"cell": {"a": 5.103, "b": 5.292, "c": 17.147, "alpha": 89.13, "beta": 81.73, "gamma": 61.19}, "sites": [["V", "1a", 0, 0, 0], ["V", "1a", 0.0013, 0.4831, 0.5015], ["V", "1a", 0.2232, 0.834, 0.6259], ["V", "1a", 0.2271, 0.3562, 0.1253], ["V", "1a", 0.4476, 0.2574, 0.7469], ["V", "1a", 0.4573, 0.7129, 0.2498], ["V", "1a", 0.69, 0.6351, 0.8768], ["V", "1a", 0.6938, 0.1159, 0.3787], ["O", "1a", 0.1254, 0.1857, 0.0428], ["O", "1a", 0.1312, 0.6708, 0.5423], ["O", "1a", 0.2676, 0.5295, 0.6916], ["O", "1a", 0.329, 0.817, 0.9144], ["O", "1a", 0.3285, 0.5278, 0.2086], ["O", "1a", 0.3334, 0.2973, 0.4172], ["F", "1a", 0.1448, 0.3963, 0.8384], ["F", "1a", 0.1459, 0.891, 0.3391], ["F", "1a", 0.1965, 0.1523, 0.5656], ["F", "1a", 0.2048, 0.6576, 0.0595], ["F", "1a", 0.2467, 0.0586, 0.1929], ["F", "1a", 0.2992, 0.0112, 0.7164], ["F", "1a", 0.6441, 0.6268, 0.5853], ["F", "1a", 0.6448, 0.1261, 0.0835], ["F", "1a", 0.6513, 0.9365, 0.289], ["F", "1a", 0.661, 0.4381, 0.7877], ["F", "1a", 0.7002, 0.9257, 0.8099], ["F", "1a", 0.7083, 0.4141, 0.3141], ["F", "1a", 0.7578, 0.292, 0.9345], ["F", "1a", 0.7642, 0.7692, 0.4336], ["F", "1a", 0.7981, 0.0541, 0.6647], ["F", "1a", 0.8076, 0.5863, 0.1659], ["F", "1a", 0.8261, 0.7684, 0.9578], ["F", "1a", 0.8287, 0.2487, 0.4613]], "relaxed_in": "r²SCAN+U (U = 1 eV on V)", "before_relaxation": {"source": "a calculated one from the Materials Project", "space_group": "P1", "cell": {"a": 5.073, "b": 5.277, "c": 17.028, "alpha": 89.1, "beta": 81.8, "gamma": 61.36}, "sites": [["V", "1a", 0, 0, 0], ["V", "1a", 0.0004, 0.4795, 0.5016], ["V", "1a", 0.2198, 0.8295, 0.6259], ["V", "1a", 0.2255, 0.3561, 0.1259], ["V", "1a", 0.4465, 0.2562, 0.7478], ["V", "1a", 0.4555, 0.7132, 0.2509], ["V", "1a", 0.6907, 0.635, 0.8775], ["V", "1a", 0.6941, 0.1141, 0.3798], ["O", "1a", 0.1269, 0.1912, 0.044], ["O", "1a", 0.1319, 0.6753, 0.5443], ["O", "1a", 0.2587, 0.5347, 0.6916], ["O", "1a", 0.3221, 0.8228, 0.9159], ["O", "1a", 0.323, 0.5239, 0.2096], ["O", "1a", 0.326, 0.3005, 0.4193], ["F", "1a", 0.1431, 0.3968, 0.8405], ["F", "1a", 0.1448, 0.8886, 0.3416], ["F", "1a", 0.1981, 0.1546, 0.5683], ["F", "1a", 0.2069, 0.661, 0.0618], ["F", "1a", 0.2397, 0.0576, 0.193], ["F", "1a", 0.2933, 0.0103, 0.7172], ["F", "1a", 0.6428, 0.6308, 0.5882], ["F", "1a", 0.6452, 0.1277, 0.0861], ["F", "1a", 0.6476, 0.9395, 0.2887], ["F", "1a", 0.6592, 0.4435, 0.787], ["F", "1a", 0.7019, 0.93, 0.8106], ["F", "1a", 0.7103, 0.4151, 0.3153], ["F", "1a", 0.7476, 0.2934, 0.9361], ["F", "1a", 0.7545, 0.768, 0.4353], ["F", "1a", 0.7935, 0.0593, 0.6639], ["F", "1a", 0.8036, 0.586, 0.1657], ["F", "1a", 0.8234, 0.7668, 0.9609], ["F", "1a", 0.8242, 0.2452, 0.4653]]}}, "values": {"formation_energy_eV_per_atom": -2.959, "energy_above_hull_meV_per_atom": 1, "band_gap_eV": 1.17, "gap_is_direct": false, "least_direct_gap_eV": 1.2, "density_g_per_cm3": 3.5, "volume_Å3_per_atom": 12.52, "magnetic_order": "antiferromagnetic", "kind_of_order_is_decided_in_this_method": true, "net_moment_μB_per_formula_unit": 0.0, "dimensions_of_bonding": 3, "is_polar": true, "nearest_neighbours_Å": {"V–O": 1.63, "V–F": 1.9}, "neighbours": {"V1 and V2": "2 O (1 at 1.64 and 1 at 1.91 to 1.92 Å) and 4 F at 1.92 to 2.02 Å [VO₂F₄ octahedron, uneven bonds, angles 83 to 98°]", "V3": "2 O at 1.89 and 1.91 Å and 4 F (1 at 1.90, 2 at 1.92 and 1 at 2.00 Å) [VO₂F₄ octahedron]", "V4": "4 F (1 at 1.90 and 3 at 1.91 Å) and 2 O at 1.95 and 1.96 Å [VF₄O₂ octahedron]", "V5, V6, V7 and V8": "1 O at 1.63 to 1.66 Å and 5 F at 1.91 to 2.04 Å [VOF₅ octahedron, uneven bonds, angles 81 to 100°]", "O1, O2, O3, O4, O5 and O6": "2 V (1 at 1.63 to 1.66 and 1 at 1.89 to 1.96 Å) (153 to 160° apart)", "F1, F2, F3, F4, F5, F6, F7, F8, F9, F10, F11, F12, F13, F14, F15, F16, F17 and F18": "2 V at 1.90 to 2.04 Å (139 to 155° apart)"}, "shortest_distances_of_other_pairs_Å": {"V–V": 3.47}, "lowest_mixture_of_other_formulas": [{"formula": "VOF2", "space_group": "Cc", "share_of_atoms": 0.5, "formation_energy_eV_per_atom": -2.88, "structure_is_from": "our own calculations"}, {"formula": "V2OF5", "space_group": "C2", "share_of_atoms": 0.5, "formation_energy_eV_per_atom": -3.04, "structure_is_from": "the Materials Project"}], "energy_above_that_mixture_meV_per_atom": 1}, "notes_on_the_results": {"notes": ["DFT reaches this structure both by itself and after a learned potential has taken the relaxation's first steps. No distortion of lower symmetry was looked for, except any that an order of spins or orbitals brings, so the crystal may be unstable against one.", "Through its 1 to 2 O and 4 to 5 F, each V shares corners with 6 V (V–O/F–V 139 to 160°).", "Another structure of this formula, one from the Materials Project in space group C2, lies 5 meV per atom above the crystal, which counts as a tie, and has nearly the same volume.", "Occupations of the d shells' natural orbitals, out of 1 for each spin, with U = 1 eV on V: V1, majority 0.95, 0.36, 0.35, 0.31, 0.20 and minority 0.29, 0.20, 0.19, 0.18, 0.08; V2, majority 0.94, 0.37 × 2, 0.30, 0.21 and minority 0.28, 0.20, 0.18, 0.17, 0.08; V3, majority 0.93, 0.88, 0.25, 0.21, 0.14 and minority 0.21, 0.19, 0.11, 0.09, 0.08; V4, majority 0.92 × 2, 0.23, 0.22, 0.13 and minority 0.21, 0.19, 0.10, 0.08 × 2. Other sites are left out.", "The electrons with a U may settle in several states, and this is the lowest that a search found in this cell."]}, "run_times": {"relaxation_and_ground_state": ["The learned potential PET-OMat, first guess at the structure, which DFT may not use (32 atoms): 16 s on 4 vCPUs (Intel Xeon).", "r²SCAN+U single point, 7 runs (spin-polarised): from 51 s (64 atoms, 8 k-points, light settings) to 5.5 min (32 atoms, 112 k-points) on 4 vCPUs (Intel Xeon), summing to 17 min.", "r²SCAN+U single point, 64 runs: from 12 s (32 atoms, 60 k-points, light settings) to 9.4 min (64 atoms, 64 k-points, spin-polarised) on 16 vCPUs, summing to 86 min.", "r²SCAN+U search for the lowest filling of the orbitals, 3 runs (spin-polarised, light settings): from 2.9 min to 15 min (both of those: 32 atoms, 9 k-points) on 4 vCPUs (Intel Xeon), summing to 23 min.", "r²SCAN+U relaxation, 7 runs (spin-polarised): from 75 s (64 atoms, 12 k-points, 7 steps) to 9.1 min (32 atoms, 60 k-points, 9 steps) on 16 vCPUs, summing to 19 min.", "r²SCAN+U single point with band energies, 2 runs (64 atoms, 64 k-points, spin-polarised): 1.9 min (bands at 21 k-points) and 2.6 min (bands at 36 k-points) on 16 vCPUs (AMD EPYC).", "Together these used 32 vCPU-hours."]}}